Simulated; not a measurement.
{"series": "Guests in place of Ti at the coincidence interface of C54 TiSi2(001) with two sheets of graphene", "what_changes": "the guest", "about": "These values are gathered from the members' own records, and the series may have further members that aren't given here. A pair of members is compared in the methods that have both. The methods disagree on it if two put it in opposite orders, each by more than any stated margin, and it's otherwise too close to tell if one is within that margin. Signs are counted likewise. A percentage is null where the mean size is within the margin. Agreement between methods doesn't show that they're right.", "quantities": [{"quantity": "segregation energy, in eV: the guest's lowest form at the interface less its lowest in the bulk, so negative where it's bound", "methods_and_checks": ["r²SCAN+rVV10 relaxations, from a learned potential's search, with the other methods as single points on those structures, scaled to their own lattices. They're at 0 K, with one guest in a small periodic cell. A guest is kept to its named sort of site, in the bulk too, though it may prefer another. In our tests on 6 cases at interfaces, twice the area moved the lowest segregation energy by 0.04 eV on average (8% of the mean size, and at most 0.11 eV), and the change in the work of separation by 0.07 eV on average (8% of the mean size, and at most 0.18 eV). Harder searches on other potentials found a form over 0.05 eV lower, in the bulk or at the interface, in none of 20 random cases, and on the faces in 4 of 20. None of those tests had a compound wire or SiO2. Too few measurements could be compared to pass or fail our segregation energies at interfaces. Against the only one, a loosely measured enthalpy at Al's interface with Al₂O₃, r²SCAN bound the guest too weakly, by 57% of the measured size. The clean interface already has Si on a site of the crystal's Ti (2.0 Å from the plane). Sites here are named by their atoms in the clean cell. So a guest or vacancy in such an atom's place is really on the other sublattice, and its binding includes that antisite's removal, while the other element in its place restores the crystal's order."], "members": [{"member": "Al in place of Ti", "r²SCAN+rVV10": -1.66, "rev-vdW-DF2": -1.68, "RPBE+D4": -2.0}, {"member": "Si in place of Ti", "r²SCAN+rVV10": -2.68, "rev-vdW-DF2": -2.57, "RPBE+D4": -2.93}, {"member": "P in place of Ti", "r²SCAN+rVV10": -3.2, "rev-vdW-DF2": -2.92, "RPBE+D4": -3.57}, {"member": "S in place of Ti", "r²SCAN+rVV10": -3.47, "rev-vdW-DF2": -3.24, "RPBE+D4": -3.96}, {"member": "Cl in place of Ti", "r²SCAN+rVV10": -4.94, "rev-vdW-DF2": -4.48, "RPBE+D4": -5.26}, {"member": "Mn in place of Ti", "r²SCAN+rVV10": -0.62, "rev-vdW-DF2": -0.4, "RPBE+D4": -0.18}, {"member": "Co in place of Ti", "note": "In RPBE+D4, at the interface, the program questioned a state or an energy (dispersion_reference_change).", "r²SCAN+rVV10": -1.19, "rev-vdW-DF2": -1.08, "RPBE+D4": -0.75}, {"member": "Ni in place of Ti", "note": "In RPBE+D4, in the perfect crystal, the program questioned a state or an energy (dispersion_reference_change).", "r²SCAN+rVV10": -1.48, "rev-vdW-DF2": -1.33, "RPBE+D4": -1.1}, {"member": "Ru in place of Ti", "r²SCAN+rVV10": -0.4, "rev-vdW-DF2": -0.35, "RPBE+D4": -0.06}, {"member": "W in place of Ti", "r²SCAN+rVV10": 0.18, "rev-vdW-DF2": 0.16, "RPBE+D4": 0.28}], "agreement": {"margin": 0.05, "all methods": {"on_each_member's_sign": {"agree": 10, "disagree": 0}, "on_each_pair's_order": {"agree": 44, "disagree": 0, "too_close_to_tell": 1}}, "rev-vdW-DF2 against r²SCAN+rVV10": {"on_each_member's_sign": {"agree": 10, "disagree": 0}, "on_each_pair's_order": {"agree": 44, "disagree": 0, "too_close_to_tell": 1}, "mean_difference": 0.157, "mean_absolute_difference_as_percent_of_the_mean_size": 8.3, "mean_absolute_difference_in_changes_between_members_as_percent_of_their_mean_size": 9.0}, "RPBE+D4 against r²SCAN+rVV10": {"on_each_member's_sign": {"agree": 10, "disagree": 0}, "on_each_pair's_order": {"agree": 45, "disagree": 0}, "mean_difference": -0.007, "mean_absolute_difference_as_percent_of_the_mean_size": 17.5, "mean_absolute_difference_in_changes_between_members_as_percent_of_their_mean_size": 23.5}}}, {"quantity": "change in the ideal work of separation, in eV for each guest, when the interface is parted into two free faces, with the guest on the face of the wire", "methods_and_checks": ["r²SCAN+rVV10 relaxations, from a learned potential's search, with the other methods as single points on those structures, scaled to their own lattices. They're at 0 K, with one guest in a small periodic cell. A guest is kept to its named sort of site, in the bulk too, though it may prefer another. In our tests on 6 cases at interfaces, twice the area moved the lowest segregation energy by 0.04 eV on average (8% of the mean size, and at most 0.11 eV), and the change in the work of separation by 0.07 eV on average (8% of the mean size, and at most 0.18 eV). Harder searches on other potentials found a form over 0.05 eV lower, in the bulk or at the interface, in none of 20 random cases, and on the faces in 4 of 20. None of those tests had a compound wire or SiO2. This sort missed its lab check, of the sign of a guest's effect on adhesion. With the guest in the lowest form that counted on either face, r²SCAN (in some cases r²SCAN+rVV10) had the right sign in 12 of 13 cases where it lowers a measured adhesion, and in 6 of 11 where it raises one (3 of 11 before we found values on oxides' faces unsound, and stopped counting them). With the guest kept on the wire's face those were 9 of 13 and 9 of 11. Most of the measurements are loose, and a bare face can be far more reactive than a real one. The clean interface already has Si on a site of the crystal's Ti (2.0 Å from the plane). Sites here are named by their atoms in the clean cell. So a guest or vacancy in such an atom's place is really on the other sublattice, and its binding includes that antisite's removal, while the other element in its place restores the crystal's order."], "members": [{"member": "Al in place of Ti", "note": "So its faces are metastable, and the value of a guest that disturbs them is unsure by up to about 0.4 eV.", "r²SCAN+rVV10": -0.69, "rev-vdW-DF2": -0.63, "RPBE+D4": -0.18}, {"member": "Si in place of Ti", "note": "So its faces are metastable, and the value of a guest that disturbs them is unsure by up to about 0.4 eV.", "r²SCAN+rVV10": -0.64, "rev-vdW-DF2": -0.59, "RPBE+D4": -0.19}, {"member": "P in place of Ti", "note": "So its faces are metastable, and the value of a guest that disturbs them is unsure by up to about 0.4 eV."}, {"member": "S in place of Ti", "note": "So its faces are metastable, and the value of a guest that disturbs them is unsure by up to about 0.4 eV.", "r²SCAN+rVV10": -1.5, "rev-vdW-DF2": -1.25, "RPBE+D4": -0.58}, {"member": "Cl in place of Ti", "note": "A form on the faces that relaxed about 0.3 eV lower isn't counted, since in it the guest and another defect lie apart. So its faces are metastable, and the value of a guest that disturbs them is unsure by up to about 0.4 eV.", "r²SCAN+rVV10": -1.48, "rev-vdW-DF2": -1.44, "RPBE+D4": -1.07}, {"member": "Mn in place of Ti", "note": "So its faces are metastable, and the value of a guest that disturbs them is unsure by up to about 0.4 eV.", "r²SCAN+rVV10": -0.41, "rev-vdW-DF2": -0.13, "RPBE+D4": -0.16}, {"member": "Co in place of Ti", "note": "In RPBE+D4, at the interface, the program questioned a state or an energy (dispersion_reference_change). So its faces are metastable, and the value of a guest that disturbs them is unsure by up to about 0.4 eV.", "r²SCAN+rVV10": -0.64, "rev-vdW-DF2": -0.53, "RPBE+D4": -0.28}, {"member": "Ni in place of Ti", "note": "In RPBE+D4, in the perfect crystal, the program questioned a state or an energy (dispersion_reference_change). So its faces are metastable, and the value of a guest that disturbs them is unsure by up to about 0.4 eV.", "r²SCAN+rVV10": -0.69, "rev-vdW-DF2": -0.62, "RPBE+D4": -0.39}, {"member": "Ru in place of Ti", "note": "So its faces are metastable, and the value of a guest that disturbs them is unsure by up to about 0.4 eV.", "r²SCAN+rVV10": -0.17, "rev-vdW-DF2": -0.21, "RPBE+D4": -0.2}, {"member": "W in place of Ti", "note": "So its faces are metastable, and the value of a guest that disturbs them is unsure by up to about 0.4 eV.", "r²SCAN+rVV10": -0.1, "rev-vdW-DF2": -0.12, "RPBE+D4": -0.19}]}]}